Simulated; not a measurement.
{"formula": "Sr6Mg7H26", "space_group": "C2/m", "property": "Bader charges", "method": {"name": "r²SCAN, with Bader's analysis of the density", "program": "our DFT code", "known_error": "In our tests on over 100 crystals, our DFT code's and VASP's mean charges of an element differed by 0.01 e in the median, and by about 0.3 e at most, in perchlorates, where our DFT code's match a calculation with all the electrons."}, "notes": ["Sites are numbered by element in the order of the structure's list, and are given only where an element's atoms differ by 0.05 e or more.", "A Bader charge is not an oxidation state: in a salt it's usually smaller, and in an alloy it also counts how the atoms share the space.", "Our own script averages the atoms' charges, and gives any maximum of the density on a bond between two like atoms of a non-metal or metalloid to those atoms.", "The remaining notes are on the crystal's structure and ground state.", "The measured crystal that matches it was made under high pressure, and may be only metastable at normal pressure.", "The gap in r²SCAN is typically 20 to 30% too narrow, by our tests."], "values": {"mean_charges_e": {"Sr": 1.53, "Mg": 1.66, "H": -0.8}, "charges_of_unlike_sites_e": {"H1": -0.81, "H2": -0.8, "H3": -0.76, "H4": -0.78, "H5": -0.85, "H6": -0.82, "H7": -0.82, "H8": -0.77, "H9": -0.77}, "mean_basin_volumes_Å3": {"Sr": 18.7, "Mg": 5.7, "H": 11.9}}, "structure": {"cell": {"a": 18.14, "b": 5.618, "c": 11.55, "beta": 128.45}, "sites": [["Sr", "4i", 0.1443, 0, 0.4064], ["Sr", "4i", 0.1598, 0, 0.9018], ["Sr", "4i", 0.3512, 0, 0.8455], ["Mg", "2a", 0, 0, 0], ["Mg", "4h", 0, 0.2441, 0.5], ["Mg", "4i", 0.2783, 0, 0.2901], ["Mg", "4i", 0.4844, 0, 0.2207], ["H", "4i", 0.0931, 0, 0.5771], ["H", "4i", 0.1291, 0, 0.1684], ["H", "4i", 0.3503, 0, 0.0764], ["H", "4i", 0.3849, 0, 0.6708], ["H", "4i", 0.4122, 0, 0.4231], ["H", "8j", 0.0124, 0.2264, 0.6789], ["H", "8j", 0.0263, 0.2535, 0.9162], ["H", "8j", 0.2452, 0.2588, 0.6193], ["H", "8j", 0.2483, 0.2662, 0.8537]], "relaxed_in": "r²SCAN", "starting_structure": "a measured one, of the deuterated compound, from the Crystallography Open Database"}, "ground_state": {"method": "r²SCAN", "program": "our DFT code", "energy_above_hull_meV_per_atom": 3, "magnetic_order": "none"}, "run_times": {"this_property": ["Our DFT code, r²SCAN single point with Bader charges (39 atoms, 80 k-points): 14 s on 16 vCPUs (AMD EPYC)."]}}